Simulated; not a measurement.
{"material": "amorphous Ga₂Zr₂O₇ on Si", "family": "amorphous insulators on silicon, germanium and other cubic channels", "design": {"channel": "Si", "host": "Ga", "guest": "Zr", "share": 0.5, "nitrogen": 0}, "what": "one periodic stack of amorphous Ga₂Zr₂O₇ and Si(001), with two interfaces", "formula": "Ga22Zr22O93Si88", "method": "A stack is periodic, with two abrupt interfaces on Si(001), and has no native oxide, interlayer, hydrogen or fixed charge. The insulator has just enough extra anions to take the electrons of the faces' cut bonds. The insulator was melted and quenched between the faces by the learned potential PET-MAD, with every mass set to 25 u, under restraints that keep the channel whole, its back bonds free of anions, the anions apart and the film unpolarised. Then r²SCAN relaxed it for up to about eight steps at one k-point, with the channel's inner planes held, and lined up the two sides by the potentials at their atoms. The insulator's edges are medians over 6 cells of the glass alone, which PET-MAD quenched and r²SCAN relaxed. They are from PBE0 with 1/ε∞ of exact exchange, in one snapshot of PET-MAD's zero-point and 300 K vibrations. The channel's edges are HSE06's at r²SCAN's lattice, with the valence edge raised as spin–orbit coupling raises r²SCAN's. The code is our DFT code, but for the channel's lattice and spin–orbit shift and the glass's ε∞, which are VASP's.", "check_against_measurements": {"summary": "This method failed its check, against internal photoemission from one group on 12 channels and photoemission from seven groups on silicon. Between channels, a change in the insulator's conduction edge over the channel's valence edge was 0.68 eV off (root mean square), where 0.5 was allowed and predicting no change gives 0.70. A change of insulator was 0.69 eV off for electrons, against 0.64, and 0.87 for holes, against 0.92. Without silica, both were about twice as far off as predicting no change. Against internal photoemission, the conduction edges of insulators other than silica lay 0.5 eV too low on silicon, on average, and 0.5 eV too high on germanium. Barriers for holes were 0.7 eV too high on average, and Al₂O₃'s and HfO₂'s on silicon 0.9 to 2.3 eV too high. Nine of the alloy channels weren't compared, SiGe among them. The channel's gap, which the barrier for electrons subtracts, is unchecked, as are the density, the permittivity and the bonds.", "properties": {}}, "caveats": ["The potential feels no long-range field, and it sets where the ions near the interface end up, and so the interface's dipole. Melting eight pairs again in r²SCAN moved their mean barriers by up to 0.7 eV, and the standard errors leave that out.", "A stack has a gap if r²SCAN gives it over 0.3 eV at its one k-point. The others are averaged in, and the mean is unsound if they are the majority.", "By our own rule, a cell is partly crystallised if its cations' strongest Bragg peak is over half a perfect crystal's. Glassy ones have 0.15 to 0.4 of it, and some lie between.", "The hybrid's gaps of these glasses can miss those of real films by about 2 eV either way. Silica's is 9.9 eV against a measured 8.9 (Afanas'ev and Stesmans, 2000)."], "against_photoemission": "This very pair wasn't compared. In the check's ZrO₂ on Si, the insulator's conduction edge over the channel's valence edge is 0.57 eV below the median of 3 series of measurements (whose values span 1.0 eV), and the barrier for holes is 0.30 eV above the median of 3 series of measurements (whose values span 0.6 eV). This design may miss by another amount.", "this_stack": {"electron_barrier_ev": 0.66, "hole_barrier_ev": 3.87, "r2scan_gap_at_one_k_point_ev": 0.907}, "mean_of_all_stacks": {"electron_barrier_ev": 0.515, "hole_barrier_ev": 4.017, "percent_with_a_gap": 90.0}, "partly_crystallised": false, "strongest_bragg_peak_of_the_cations": 0.238, "mean_atom_of_the_channel_faces": {"bonds_to_insulator_anions": 2.0, "bonds_to_insulator_cations": 0.0, "bonds_along_the_face": 0.0, "share_with_under_four_bonds": 0.0}, "largest_force_left_ev_angstrom": 0.041, "quench_ps": 14.7, "structure_from_learned_potential": {"lattice_angstrom": [[10.88, 0.0, 0.0], [0.0, 10.88, 0.0], [0.0, 0.0, 31.766]], "sites_fractional": [["Si", 0.9847, 0.9761, 0.4256], ["Si", 0.2724, 0.2655, 0.4301], ["Si", 0.0164, 0.5141, 0.4311], ["Si", 0.226, 0.7216, 0.4363], ["Si", 0.5215, 0.0212, 0.43], ["Si", 0.7291, 0.2239, 0.4238], ["Si", 0.477, 0.4746, 0.4282], ["Si", 0.779, 0.7725, 0.4259], ["Si", 0.1245, 0.3713, 0.3882], ["Si", 0.3759, 0.1226, 0.3865], ["Si", 0.1308, 0.866, 0.3875], ["Si", 0.3712, 0.6247, 0.3891], ["Si", 0.6223, 0.3729, 0.3847], ["Si", 0.8762, 0.1191, 0.3836], ["Si", 0.6244, 0.8743, 0.387], ["Si", 0.8793, 0.6219, 0.3855], ["Si", 0.0006, 0.2501, 0.3433], ["Si", 0.2498, 0.9973, 0.3442], ["Si", 0.0028, 0.7487, 0.3426], ["Si", 0.2483, 0.4995, 0.3441], ["Si", 0.4975, 0.248, 0.3421], ["Si", 0.7473, 0.9969, 0.3419], ["Si", 0.4976, 0.7483, 0.3448], ["Si", 0.7496, 0.4997, 0.3433], ["Si", 0.125, 0.125, 0.2997], ["Si", 0.375, 0.375, 0.2997], ["Si", 0.125, 0.625, 0.2997], ["Si", 0.375, 0.875, 0.2997], ["Si", 0.625, 0.125, 0.2997], ["Si", 0.875, 0.375, 0.2997], ["Si", 0.625, 0.625, 0.2997], ["Si", 0.875, 0.875, 0.2997], ["Si", 0.0, 0.0, 0.2569], ["Si", 0.25, 0.25, 0.2569], ["Si", 0.0, 0.5, 0.2569], ["Si", 0.25, 0.75, 0.2569], ["Si", 0.5, 0.0, 0.2569], ["Si", 0.75, 0.25, 0.2569], ["Si", 0.5, 0.5, 0.2569], ["Si", 0.75, 0.75, 0.2569], ["Si", 0.125, 0.375, 0.2141], ["Si", 0.375, 0.125, 0.2141], ["Si", 0.125, 0.875, 0.2141], ["Si", 0.375, 0.625, 0.2141], ["Si", 0.625, 0.375, 0.2141], ["Si", 0.875, 0.125, 0.2141], ["Si", 0.625, 0.875, 0.2141], ["Si", 0.875, 0.625, 0.2141], ["Si", 0.0, 0.25, 0.1712], ["Si", 0.25, 0.0, 0.1712], ["Si", 0.0, 0.75, 0.1712], ["Si", 0.25, 0.5, 0.1712], ["Si", 0.5, 0.25, 0.1712], ["Si", 0.75, 0.0, 0.1712], ["Si", 0.5, 0.75, 0.1712], ["Si", 0.75, 0.5, 0.1712], ["Si", 0.125, 0.125, 0.1284], ["Si", 0.375, 0.375, 0.1284], ["Si", 0.125, 0.625, 0.1284], ["Si", 0.375, 0.875, 0.1284], ["Si", 0.625, 0.125, 0.1284], ["Si", 0.875, 0.375, 0.1284], ["Si", 0.625, 0.625, 0.1284], ["Si", 0.875, 0.875, 0.1284], ["Si", 0.9982, 0.0021, 0.0842], ["Si", 0.2486, 0.2516, 0.0843], ["Si", 0.002, 0.4951, 0.0867], ["Si", 0.253, 0.7491, 0.0865], ["Si", 0.4975, 0.0021, 0.0864], ["Si", 0.7513, 0.2523, 0.0845], ["Si", 0.5004, 0.5011, 0.0835], ["Si", 0.7494, 0.751, 0.0847], ["Si", 0.1208, 0.3726, 0.0405], ["Si", 0.3732, 0.1247, 0.0424], ["Si", 0.1341, 0.8791, 0.0447], ["Si", 0.3725, 0.6266, 0.0407], ["Si", 0.633, 0.3832, 0.0403], ["Si", 0.873, 0.1261, 0.0397], ["Si", 0.6251, 0.8833, 0.0433], ["Si", 0.8764, 0.6176, 0.0452], ["Si", 0.9818, 0.2638, 0.995], ["Si", 0.2681, 0.9835, 0.997], ["Si", 0.0205, 0.7324, 0.0092], ["Si", 0.2171, 0.5268, 0.9996], ["Si", 0.5167, 0.2388, 0.0035], ["Si", 0.719, 0.0302, 0.9972], ["Si", 0.4819, 0.7783, 0.0023], ["Si", 0.7843, 0.4837, 0.9945], ["O", 0.6168, 0.4577, 0.762], ["O", 0.4215, 0.4173, 0.5908], ["O", 0.1518, 0.782, 0.6578], ["O", 0.5006, 0.0838, 0.8216], ["Ga", 0.1372, 0.953, 0.6676], ["O", 0.9764, 0.7274, 0.8108], ["Zr", 0.1341, 0.1077, 0.5154], ["O", 0.8808, 0.3716, 0.9858], ["O", 0.2948, 0.755, 0.9155], ["O", 0.1164, 0.6366, 0.9833], ["Ga", 0.4373, 0.4259, 0.7533], ["O", 0.7004, 0.2718, 0.5529], ["O", 0.2942, 0.3581, 0.7297], ["O", 0.0116, 0.013, 0.5553], ["Ga", 0.3267, 0.7996, 0.6372], ["Zr", 0.1088, 0.8494, 0.8421], ["Zr", 0.1749, 0.2803, 0.6969], ["O", 0.3755, 0.7777, 0.6963], ["Zr", 0.6437, 0.8441, 0.5956], ["O", 0.2685, 0.7586, 0.4836], ["O", 0.7281, 0.1274, 0.8729], ["O", 0.6172, 0.1376, 0.9857], ["Ga", 0.8462, 0.236, 0.7342], ["O", 0.0043, 0.9916, 0.6339], ["O", 0.9954, 0.2078, 0.8406], ["Ga", 0.6338, 0.1423, 0.5822], ["O", 0.5318, 0.7781, 0.8563], ["Ga", 0.8191, 0.5734, 0.8972], ["O", 0.5058, 0.8557, 0.7591], ["O", 0.788, 0.2811, 0.4661], ["O", 0.8292, 0.834, 0.6129], ["O", 0.8923, 0.3605, 0.5949], ["Ga", 0.5678, 0.1159, 0.8805], ["O", 0.7364, 0.9019, 0.7267], ["O", 0.4789, 0.2608, 0.8802], ["O", 0.0552, 0.7821, 0.8985], ["O", 0.5963, 0.7173, 0.5551], ["O", 0.5766, 0.2111, 0.6352], ["O", 0.2204, 0.1605, 0.7874], ["O", 0.2171, 0.8871, 0.7812], ["O", 0.0504, 0.0298, 0.4671], ["Ga", 0.727, 0.4029, 0.5892], ["Zr", 0.8693, 0.8131, 0.7662], ["O", 0.8096, 0.3817, 0.71], ["O", 0.7657, 0.9738, 0.9532], ["Zr", 0.1172, 0.1098, 0.9044], ["O", 0.7609, 0.5, 0.54], ["O", 0.6462, 0.4546, 0.6342], ["O", 0.5545, 0.0969, 0.7263], ["O", 0.4852, 0.0055, 0.9104], ["Ga", 0.7358, 0.5119, 0.7993], ["O", 0.4499, 0.1362, 0.5697], ["Ga", 0.4469, 0.0146, 0.529], ["O", 0.2062, 0.0311, 0.9536], ["O", 0.3136, 0.2601, 0.6444], ["O", 0.087, 0.4494, 0.6852], ["O", 0.3784, 0.883, 0.9866], ["Zr", 0.8439, 0.9581, 0.6714], ["Zr", 0.3462, 0.1903, 0.8301], ["O", 0.7045, 0.5509, 0.8548], ["O", 0.1818, 0.0808, 0.7027], ["O", 0.993, 0.232, 0.5323], ["O", 0.7769, 0.1474, 0.7788], ["Zr", 0.6116, 0.0053, 0.7769], ["Zr", 0.8857, 0.8685, 0.9215], ["Ga", 0.2903, 0.5076, 0.8207], ["Ga", 0.1292, 0.6356, 0.5938], ["Ga", 0.6845, 0.7392, 0.8402], ["O", 0.6068, 0.9809, 0.5561], ["O", 0.0674, 0.7608, 0.5576], ["O", 0.8797, 0.8762, 0.44], ["Ga", 0.6348, 0.1233, 0.6786], ["O", 0.794, 0.0927, 0.6064], ["O", 0.2047, 0.003, 0.8603], ["O", 0.469, 0.976, 0.475], ["O", 0.3187, 0.5072, 0.878], ["O", 0.2478, 0.4831, 0.9515], ["Ga", 0.0173, 0.4236, 0.6299], ["O", 0.1192, 0.6178, 0.4429], ["O", 0.1905, 0.6705, 0.8402], ["O", 0.9849, 0.5458, 0.8845], ["O", 0.6507, 0.9582, 0.6556], ["O", 0.529, 0.5253, 0.4729], ["O", 0.9073, 0.6868, 0.7205], ["Ga", 0.9736, 0.877, 0.5857], ["Ga", 0.2293, 0.8062, 0.5365], ["Ga", 0.2705, 0.3528, 0.5891], ["O", 0.1782, 0.6652, 0.7384], ["O", 0.7587, 0.5439, 0.9493], ["O", 0.2812, 0.9705, 0.6321], ["Zr", 0.6455, 0.6112, 0.5096], ["O", 0.8053, 0.1318, 0.6896], ["Zr", 0.5654, 0.827, 0.697], ["O", 0.2304, 0.2119, 0.4754], ["O", 0.7888, 0.7487, 0.8884], ["O", 0.5428, 0.7389, 0.9578], ["O", 0.1444, 0.463, 0.5881], ["Zr", 0.3269, 0.7505, 0.757], ["O", 0.017, 0.2361, 0.7477], ["O", 0.8975, 0.4522, 0.8001], ["O", 0.282, 0.7167, 0.5859], ["O", 0.0314, 0.2118, 0.9507], ["O", 0.0002, 0.6015, 0.6297], ["O", 0.9395, 0.803, 0.975], ["O", 0.6522, 0.6752, 0.6916], ["Zr", 0.8679, 0.3542, 0.5138], ["O", 0.4979, 0.8051, 0.631], ["Zr", 0.9579, 0.1642, 0.5952], ["O", 0.9646, 0.0019, 0.8858], ["Zr", 0.6723, 0.4933, 0.6986], ["O", 0.3852, 0.3569, 0.8071], ["Ga", 0.0125, 0.5689, 0.8263], ["O", 0.375, 0.371, 0.4405], ["O", 0.2061, 0.1989, 0.5722], ["O", 0.4417, 0.3105, 0.9671], ["Zr", 0.0593, 0.6379, 0.6938], ["Zr", 0.4606, 0.8282, 0.9097], ["O", 0.7459, 0.9138, 0.8142], ["O", 0.5005, 0.4187, 0.6954], ["O", 0.3858, 0.5827, 0.7787], ["O", 0.239, 0.2448, 0.8844], ["Ga", 0.4827, 0.3599, 0.6404], ["Ga", 0.3203, 0.1176, 0.6079], ["O", 0.2767, 0.9706, 0.5362], ["Zr", 0.1765, 0.629, 0.9061], ["O", 0.9626, 0.4639, 0.4757], ["Ga", 0.0216, 0.3238, 0.8003], ["O", 0.9857, 0.932, 0.7158], ["O", 0.7322, 0.7131, 0.4699], ["O", 0.7378, 0.6842, 0.7873], ["O", 0.6275, 0.1239, 0.4401], ["O", 0.1309, 0.4507, 0.8098], ["Zr", 0.3587, 0.3575, 0.9137], ["O", 0.9854, 0.9591, 0.8006], ["Zr", 0.1168, 0.0346, 0.7612], ["Zr", 0.8572, 0.0836, 0.8344], ["O", 0.0513, 0.251, 0.6423]]}, "structure_after_r2scan": {"lattice_angstrom": [[10.88, 0.0, 0.0], [0.0, 10.88, 0.0], [0.0, 0.0, 31.766]], "sites_fractional": [["Si", 0.9812, 0.9785, 0.4246], ["Si", 0.2715, 0.2694, 0.4284], ["Si", 0.015, 0.5191, 0.4298], ["Si", 0.2235, 0.7249, 0.4346], ["Si", 0.5196, 0.0245, 0.4285], ["Si", 0.7248, 0.2274, 0.4237], ["Si", 0.4747, 0.4766, 0.4267], ["Si", 0.7772, 0.7759, 0.4251], ["Si", 0.1222, 0.374, 0.388], ["Si", 0.3741, 0.1249, 0.3859], ["Si", 0.1282, 0.8689, 0.3871], ["Si", 0.3695, 0.6273, 0.3887], ["Si", 0.6209, 0.3753, 0.3843], ["Si", 0.8737, 0.1234, 0.3842], ["Si", 0.6227, 0.8764, 0.3868], ["Si", 0.8766, 0.6245, 0.3854], ["Si", 0.0002, 0.2506, 0.3431], ["Si", 0.2495, 0.9978, 0.3436], ["Si", 0.0021, 0.749, 0.3423], ["Si", 0.2478, 0.5001, 0.3437], ["Si", 0.4977, 0.2487, 0.3417], ["Si", 0.7477, 0.9984, 0.3419], ["Si", 0.4976, 0.749, 0.3442], ["Si", 0.7496, 0.5002, 0.3428], ["Si", 0.125, 0.125, 0.2997], ["Si", 0.375, 0.375, 0.2997], ["Si", 0.125, 0.625, 0.2997], ["Si", 0.375, 0.875, 0.2997], ["Si", 0.625, 0.125, 0.2997], ["Si", 0.875, 0.375, 0.2997], ["Si", 0.625, 0.625, 0.2997], ["Si", 0.875, 0.875, 0.2997], ["Si", 0.0, 0.0, 0.2569], ["Si", 0.25, 0.25, 0.2569], ["Si", 0.0, 0.5, 0.2569], ["Si", 0.25, 0.75, 0.2569], ["Si", 0.5, 0.0, 0.2569], ["Si", 0.75, 0.25, 0.2569], ["Si", 0.5, 0.5, 0.2569], ["Si", 0.75, 0.75, 0.2569], ["Si", 0.125, 0.375, 0.2141], ["Si", 0.375, 0.125, 0.2141], ["Si", 0.125, 0.875, 0.2141], ["Si", 0.375, 0.625, 0.2141], ["Si", 0.625, 0.375, 0.2141], ["Si", 0.875, 0.125, 0.2141], ["Si", 0.625, 0.875, 0.2141], ["Si", 0.875, 0.625, 0.2141], ["Si", 0.0, 0.25, 0.1712], ["Si", 0.25, 0.0, 0.1712], ["Si", 0.0, 0.75, 0.1712], ["Si", 0.25, 0.5, 0.1712], ["Si", 0.5, 0.25, 0.1712], ["Si", 0.75, 0.0, 0.1712], ["Si", 0.5, 0.75, 0.1712], ["Si", 0.75, 0.5, 0.1712], ["Si", 0.125, 0.125, 0.1284], ["Si", 0.375, 0.375, 0.1284], ["Si", 0.125, 0.625, 0.1284], ["Si", 0.375, 0.875, 0.1284], ["Si", 0.625, 0.125, 0.1284], ["Si", 0.875, 0.375, 0.1284], ["Si", 0.625, 0.625, 0.1284], ["Si", 0.875, 0.875, 0.1284], ["Si", 0.9989, 0.0013, 0.0844], ["Si", 0.2499, 0.2505, 0.0844], ["Si", 0.0022, 0.4948, 0.0867], ["Si", 0.2532, 0.7486, 0.0863], ["Si", 0.4989, 0.0006, 0.0863], ["Si", 0.7514, 0.2523, 0.0845], ["Si", 0.5014, 0.5002, 0.0836], ["Si", 0.7506, 0.7502, 0.0849], ["Si", 0.1234, 0.3734, 0.0405], ["Si", 0.3746, 0.1239, 0.0423], ["Si", 0.1331, 0.8777, 0.0442], ["Si", 0.3742, 0.626, 0.0405], ["Si", 0.6332, 0.3827, 0.0398], ["Si", 0.8739, 0.1259, 0.0401], ["Si", 0.6281, 0.8825, 0.043], ["Si", 0.8764, 0.6167, 0.0449], ["Si", 0.9824, 0.2653, 0.9968], ["Si", 0.272, 0.9793, 0.9983], ["Si", 0.0206, 0.7302, 0.0088], ["Si", 0.2192, 0.5273, 0.9997], ["Si", 0.5179, 0.2368, 0.0033], ["Si", 0.7209, 0.0312, 0.9976], ["Si", 0.4851, 0.7765, 0.0028], ["Si", 0.7855, 0.4821, 0.9949], ["O", 0.6126, 0.4581, 0.7631], ["O", 0.4138, 0.4256, 0.5934], ["O", 0.1491, 0.7875, 0.6569], ["O", 0.4934, 0.0788, 0.8209], ["Ga", 0.1319, 0.9582, 0.665], ["O", 0.9761, 0.7334, 0.8104], ["Zr", 0.1274, 0.1161, 0.5133], ["O", 0.8827, 0.3715, 0.9844], ["O", 0.2973, 0.754, 0.9139], ["O", 0.1181, 0.6362, 0.9826], ["Ga", 0.43, 0.4174, 0.7534], ["O", 0.684, 0.2863, 0.5518], ["O", 0.2835, 0.364, 0.7277], ["O", 0.0048, 0.0213, 0.5543], ["Ga", 0.3216, 0.8049, 0.636], ["Zr", 0.1099, 0.8533, 0.841], ["Zr", 0.1657, 0.284, 0.6948], ["O", 0.3695, 0.7805, 0.6959], ["Zr", 0.6361, 0.8524, 0.5937], ["O", 0.2665, 0.7643, 0.4821], ["O", 0.7241, 0.1278, 0.8708], ["O", 0.6187, 0.137, 0.9848], ["Ga", 0.8405, 0.2319, 0.7327], ["O", 0.9963, 0.9958, 0.6326], ["O", 0.9852, 0.2159, 0.8357], ["Ga", 0.6233, 0.1524, 0.5795], ["O", 0.5338, 0.7815, 0.857], ["Ga", 0.819, 0.5761, 0.8979], ["O", 0.5029, 0.8511, 0.7592], ["O", 0.7803, 0.2883, 0.4662], ["O", 0.8225, 0.8408, 0.6106], ["O", 0.8846, 0.3702, 0.5926], ["Ga", 0.5645, 0.1164, 0.8797], ["O", 0.7339, 0.8986, 0.7257], ["O", 0.4722, 0.2581, 0.8782], ["O", 0.0605, 0.7919, 0.8979], ["O", 0.5861, 0.7271, 0.5537], ["O", 0.5629, 0.206, 0.6342], ["O", 0.2205, 0.1604, 0.7843], ["O", 0.216, 0.8882, 0.7798], ["O", 0.0465, 0.0322, 0.4665], ["Ga", 0.7185, 0.4135, 0.5881], ["Zr", 0.867, 0.8144, 0.7656], ["O", 0.8065, 0.3809, 0.7103], ["O", 0.7707, 0.9768, 0.9533], ["Zr", 0.1194, 0.1078, 0.9082], ["O", 0.7542, 0.5115, 0.5397], ["O", 0.6403, 0.4519, 0.6355], ["O", 0.5482, 0.0818, 0.7239], ["O", 0.4818, 0.0072, 0.91], ["Ga", 0.7323, 0.5144, 0.7997], ["O", 0.439, 0.1484, 0.5661], ["Ga", 0.4383, 0.0239, 0.5262], ["O", 0.2091, 0.0232, 0.954], ["O", 0.3046, 0.263, 0.6434], ["O", 0.0816, 0.4561, 0.6825], ["O", 0.3817, 0.8802, 0.9857], ["Zr", 0.8402, 0.9548, 0.6711], ["Zr", 0.3326, 0.1745, 0.8323], ["O", 0.7046, 0.5531, 0.8552], ["O", 0.1732, 0.0845, 0.7006], ["O", 0.9836, 0.2385, 0.531], ["O", 0.7701, 0.1433, 0.7769], ["Zr", 0.6064, 0.0022, 0.777], ["Zr", 0.888, 0.871, 0.9214], ["Ga", 0.2894, 0.4967, 0.8194], ["Ga", 0.1217, 0.6439, 0.5913], ["Ga", 0.6859, 0.7424, 0.8404], ["O", 0.5946, 0.9894, 0.5553], ["O", 0.0609, 0.7694, 0.5554], ["O", 0.8773, 0.879, 0.4402], ["Ga", 0.6282, 0.1196, 0.6768], ["O", 0.784, 0.1051, 0.6021], ["O", 0.2089, 0.015, 0.8572], ["O", 0.4638, 0.9782, 0.4733], ["O", 0.3104, 0.5054, 0.8765], ["O", 0.2513, 0.4848, 0.9512], ["Ga", 0.0103, 0.4315, 0.6276], ["O", 0.1179, 0.6209, 0.4433], ["O", 0.1865, 0.6755, 0.8394], ["O", 0.9856, 0.554, 0.8841], ["O", 0.6498, 0.9564, 0.6544], ["O", 0.5263, 0.5301, 0.4714], ["O", 0.9026, 0.6873, 0.7197], ["Ga", 0.9654, 0.8847, 0.5831], ["Ga", 0.2235, 0.8138, 0.5341], ["Ga", 0.2642, 0.3592, 0.5884], ["O", 0.1733, 0.6669, 0.7371], ["O", 0.7573, 0.5429, 0.9494], ["O", 0.276, 0.9764, 0.63], ["Zr", 0.637, 0.6193, 0.5083], ["O", 0.7993, 0.1297, 0.6876], ["Zr", 0.5593, 0.8277, 0.6965], ["O", 0.227, 0.2155, 0.4739], ["O", 0.7914, 0.7514, 0.8881], ["O", 0.5457, 0.7374, 0.9578], ["O", 0.1394, 0.4715, 0.5869], ["Zr", 0.3237, 0.7477, 0.7568], ["O", 0.0118, 0.2381, 0.7452], ["O", 0.8958, 0.4613, 0.7989], ["O", 0.2747, 0.7248, 0.5841], ["O", 0.0345, 0.2094, 0.9527], ["O", 0.9945, 0.6105, 0.6278], ["O", 0.9382, 0.7942, 0.973], ["O", 0.6396, 0.6725, 0.6919], ["Zr", 0.8614, 0.365, 0.5127], ["O", 0.4912, 0.8128, 0.6305], ["Zr", 0.9491, 0.1715, 0.5932], ["O", 0.9664, 0.0081, 0.885], ["Zr", 0.6672, 0.4905, 0.6999], ["O", 0.3765, 0.3471, 0.806], ["Ga", 0.0142, 0.5753, 0.8258], ["O", 0.3746, 0.3727, 0.4406], ["O", 0.1979, 0.2075, 0.571], ["O", 0.4419, 0.3052, 0.9658], ["Zr", 0.0551, 0.6434, 0.6923], ["Zr", 0.4624, 0.8288, 0.9109], ["O", 0.744, 0.9137, 0.8132], ["O", 0.501, 0.4026, 0.6974], ["O", 0.3795, 0.5771, 0.7775], ["O", 0.2343, 0.2445, 0.8866], ["Ga", 0.4762, 0.3579, 0.6412], ["Ga", 0.3128, 0.1235, 0.6052], ["O", 0.2697, 0.9781, 0.5349], ["Zr", 0.176, 0.6304, 0.9061], ["O", 0.9585, 0.4701, 0.4747], ["Ga", 0.0151, 0.3319, 0.7965], ["O", 0.9822, 0.9297, 0.7146], ["O", 0.7295, 0.7178, 0.4697], ["O", 0.737, 0.6858, 0.7874], ["O", 0.6242, 0.127, 0.4406], ["O", 0.1271, 0.4538, 0.8082], ["Zr", 0.3595, 0.3586, 0.9136], ["O", 0.9836, 0.9632, 0.7991], ["Zr", 0.1155, 0.036, 0.7596], ["Zr", 0.857, 0.0866, 0.8335], ["O", 0.0416, 0.2583, 0.6406]]}, "definitions": "The barrier for holes is the channel's valence edge less the insulator's, and that for electrons is the insulator's conduction edge less the channel's. By our own rule, the glass's valence edge passes over one filled level for every 20 anions, which in oxides usually puts it 0.2 to 0.7 eV under the highest, and with nitrogen can put it further. Its conduction edge passes over up to as many empty levels that are spread over fewer than ten atoms.", "run_times": ["r²SCAN and HSE06 on the channel's crystal in our DFT code (8 atoms): 26 s on 16 vCPUs (Intel Xeon).", "melt, quench and vibrations of the glass with PET-MAD, 6 runs (110 atoms): 1,661 to 1,994 s each on 4 vCPUs (AMD EPYC).", "r²SCAN relaxation of the glass in our DFT code, 6 runs (110 atoms): 145 to 671 s each on 16 vCPUs (AMD EPYC, Intel Xeon).", "levels of the glass in our DFT code, once with HSE06 and twice with dielectric-dependent PBE0, 6 runs (110 atoms): 253 to 833 s each on 16 vCPUs (AMD EPYC, Intel Xeon).", "melt and quench of the insulator on the channel with PET-MAD, 10 runs (225 atoms): 524 to 4,263 s each on 16 vCPUs (AMD EPYC, Intel Xeon).", "r²SCAN relaxation of the stack in our DFT code, 10 runs (225 atoms): 113 to 406 s each on 16 vCPUs (AMD EPYC, Intel Xeon)."]}